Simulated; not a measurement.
{"formula": "KBa3NbO6", "space_group": "R-3c", "property": "lattice thermal conductivity", "of": {"temperature_K": 600}, "method": {"name": "the phonons' Boltzmann equation with three-phonon, four-phonon and isotope scattering, and wave-like tunnelling between branches, on forces from r²SCAN", "program": "The DFT code, phono3py 4.13 and FourPhonon 1.3, with our own scripts for the force constants", "known_error": "In our test of r²SCAN near 300 K on 7 crystals with such strongly damped phonons, it was typically a factor of 1.4 from the measured value, and mostly too low."}, "notes": ["The crystal is taken as perfectly ordered, and any mixing of its elements on one kind of site, as in a solid solution, would usually lower the conductivity, and greatly if their masses differ widely.", "The conductivity is a mean over directions, for the perfect lattice as it is at 0 K, whether or not that survives to this temperature.", "The force constants were fitted to the forces in 64 randomly displaced supercells, with Born charges found by perturbation theory with r²SCAN.", "The strongest bonds set the cubic forces' share, which says little of a loosely held atom.", "The carriers' medians are weighted by the heat that each mode carries, and that of the free path needn't be the product of the other two. These medians follow whichever modes still carry the heat, so more scattering can raise them.", "Branches are counted from the lowest at each wavevector.", "The phonons' mesh has 375 wavevectors, and a listed mode's share of the heat is that of all its equivalent wavevectors together. The modes nearest Γ also stand for the longer waves that the mesh misses, so their shares, and those of the lowest frequencies, depend on the mesh.", "Tunnelling between branches is in the conductivity, and is left out of the shares of the heat and of the medians.", "Wavevectors q are in the reciprocal axes of the conventional cell.", "The remaining notes are on the crystal's structure and ground state.", "In a wide-gap oxide of Ti, V, Nb, Ta, Mo or W, the gap in r²SCAN is typically 0 to 15% below the measured edge of absorption, by our tests."], "caution": "Some of these results are doubtful; see the notes after them.", "values": {"conductivity_W_per_m_K": 1.6, "conductivity_by_axis_W_per_m_K": {"a": 1.5, "b": 1.5, "c": 1.6}, "isotopically_pure_conductivity_W_per_m_K": 1.6, "conductivity_in_100_nm_grains_W_per_m_K": 1.4, "conductivity_by_axis_within_one_100_nm_grain_W_per_m_K": {"a": 1.3, "b": 1.3, "c": 1.4}, "frequency_below_which_heat_is_carried_in_100_nm_grains_cm-1": {"50%": 49, "90%": 250}, "percent_of_heat_by_the_lowest_three_branches_in_100_nm_grains": 63, "lattice_thermal_diffusivity_mm2_per_s": 0.68, "isochoric_heat_capacity_MJ_per_m3_K": 2.29, "heat_carriers": {"median_free_path_nm": 14, "median_speed_km_per_s": 2.3, "median_lifetime_ps": 5.8, "percent_of_heat_capacity_that_carries_half_the_heat": 0.66}, "frequency_below_which_heat_is_carried_cm-1": {"50%": 44, "90%": 188}, "percent_of_heat_by_frequency_cm-1": {"0 to 50": 59, "50 to 100": 21, "100 to 150": 8, "150 to 200": 3, "200 to 250": 1, "250 to 300": 2, "300 to 350": 1, "350 to 400": 1, "over 400": 4}, "percent_of_heat_by_branch": {"1": 23, "2": 25, "3": 22, "4": 2, "5": 1, "6": 1, "7 to 66": 26}, "modes_that_carry_the_most_heat": [{"branch": 3, "at": "q = (1/5, 0, 0)", "equivalent_wavevectors": 6, "frequency_cm-1": 37, "speed_km_per_s": 4.8, "lifetime_ps": 11, "percent_of_heat": 7.8}, {"branch": 1, "at": "q = (1/5, 0, 0)", "equivalent_wavevectors": 6, "frequency_cm-1": 19, "speed_km_per_s": 2.5, "lifetime_ps": 22, "percent_of_heat": 4.3}, {"branch": 3, "at": "q = (1/5, 0, 1/5)", "equivalent_wavevectors": 6, "frequency_cm-1": 43, "speed_km_per_s": 4.4, "lifetime_ps": 7.6, "percent_of_heat": 3.6}, {"branch": 3, "at": "q = (0, 0, 1/5)", "equivalent_wavevectors": 2, "frequency_cm-1": 27, "speed_km_per_s": 4.9, "lifetime_ps": 21, "percent_of_heat": 3.6}, {"branch": 2, "at": "q = (1/5, 0, 1/5)", "equivalent_wavevectors": 6, "frequency_cm-1": 27, "speed_km_per_s": 2.8, "lifetime_ps": 18, "percent_of_heat": 3.4}, {"branch": 3, "at": "q = (0, 1/5, 1/5)", "equivalent_wavevectors": 6, "frequency_cm-1": 44, "speed_km_per_s": 4.4, "lifetime_ps": 6.2, "percent_of_heat": 3.0}, {"branch": 2, "at": "q = (0, 1/5, 1/5)", "equivalent_wavevectors": 6, "frequency_cm-1": 26, "speed_km_per_s": 2.7, "lifetime_ps": 17, "percent_of_heat": 3.0}, {"branch": 2, "at": "q = (1/5, 0, 0)", "equivalent_wavevectors": 6, "frequency_cm-1": 19, "speed_km_per_s": 2.5, "lifetime_ps": 13, "percent_of_heat": 2.5}], "heat_capacity_weighted_anharmonic_linewidth_percent_of_frequency": 6.3, "cubic_forces_at_classical_thermal_displacements_percent_of_harmonic": 24, "four_phonon_percent_of_heat_carrying_phonons_scattering": 14, "tunnelling_percent_of_conductivity": 29}, "structure": {"cell": {"a": 10.199, "c": 12.734}, "sites": [["K", "6a", 0, 0, 0.25], ["Ba", "18e", 0.3547, 0, 0.25], ["Nb", "6b", 0, 0, 0], ["O", "36f", 0.0211, 0.1726, 0.4096]], "relaxed_in": "r²SCAN", "starting_structure": "a guess, made by putting other elements into another crystal's structure, and relaxing or resizing it with learned potentials"}, "ground_state": {"method": "r²SCAN", "program": "dft", "energy_above_hull_meV_per_atom": 0, "magnetic_order": "none"}, "notes_on_the_results": {"notes": ["The conductivity would be 12% higher without four-phonon scattering, and unchanged in the relaxation-time approximation.", "Our own correction for the longest sound waves, which phono3py's mesh samples poorly, gives 11% of the conductivity.", "The grains' walls are taken to scatter every phonon. The conductivity in grains includes 0.45 W/(m K) of tunnelling, which was calculated again with the walls' scattering added to the modes' widths. The values by axis within one grain include tunnelling.", "Tunnelling isn't calculated again for the mean values without four-phonon scattering and with one isotope of each element, but is held at 0.45 W/(m K).", "By the fitted force constants, the lowest optical mode at Γ is 65 cm⁻¹, moving the atoms mostly perpendicular to c, with 91% of its kinetic energy on Ba; and the lowest mode of the waves that double the cell, at q = (1/2, 0, 1/2), is 52 cm⁻¹, moving the atoms mostly perpendicular to c, with 76% of its kinetic energy on Ba and 10% on K. A mode can be low because its atoms are heavy, so these shares needn't show which atom is held most loosely.", "At 600 K its phonons are strongly damped. Heat then also shifts their frequencies, which is left out, and can change the value by a third or more.", "A separate calculation of its harmonic spectrum, by frozen waves, found no imaginary mode at its own wavevectors."]}, "run_times": {"this_property": ["Drawing of randomly displaced supercells: 4 s on 4 vCPUs (Intel Xeon).", "r²SCAN single point, 68 runs: from 5 s (66 atoms, 4 k-points) to 46 s (110 atoms, 4 k-points) on 16 vCPUs, summing to 23 min.", "r²SCAN DFPT permittivity and Born charges with their ground state (22 atoms, 32 k-points, further k-points of its own for the field's response): 14 s on 16 vCPUs (Intel Xeon).", "phono3py and FourPhonon, phonon Boltzmann transport with three-phonon scattering and randomly sampled four-phonon processes, after a fit of force constants to given forces (22 atoms, 375 three-phonon q-points): 5.7 min on 16 vCPUs (AMD EPYC).", "Together these used 7.7 vCPU-hours."]}}